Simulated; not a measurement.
{"formula": "GeVO4", "space_group": "Cmmm", "property": "band gap and magnetic moments under pressure", "method": {"name": "r²SCAN+U (U = 1 eV on V), from cells of slightly less and more volume with the shape and atoms relaxed, at 0 K", "program": "dft", "known_error": "In our tests of r²SCAN on nine mostly stiff crystals without moments, the gap's dE/d ln V was on average 1.0 eV from the measured one and its dE/dP 7 meV per GPa, though a soft crystal's error per GPa can be many times that, and those tests say nothing of a magnet's slopes."}, "notes": ["The remaining notes are on the crystal's structure and ground state.", "r²SCAN+U can choose the wrong magnetic order, or give one to a crystal that really has none.", "A U can give moments to a compound with one d electron that really has none, as it does the metal SrVO₃, and VO₂, whose ions really pair."], "caution": "Some of these results are doubtful; see the notes after them.", "values": {"gap_slope_with_pressure_meV_per_GPa": 1.4, "gap_slope_with_log_volume_eV": -0.36, "least_direct_gap_slope_with_log_volume_eV": -0.38, "log_moment_slope_with_log_volume": 0.38, "hydrostatic_bulk_modulus_GPa": 261}, "structure": {"cell": {"a": 6.27, "b": 6.276, "c": 2.913}, "sites": [["Ge", "2a", 0, 0, 0], ["V", "2c", 0.5, 0, 0.5], ["O", "4g", 0.2986, 0, 0], ["O", "4j", 0, 0.1958, 0.5]], "relaxed_in": "r²SCAN+U (U = 1 eV on V)", "starting_structure": "a calculated one from the Open Quantum Materials Database"}, "ground_state": {"method": "r²SCAN+U", "program": "dft", "energy_above_hull_meV_per_atom": 4, "band_gap_eV": 1.35, "magnetic_order": "antiferromagnetic"}, "notes_on_the_results": {"notes": ["With 2% less and more volume (steps of 0.02 in ln V), and the shape and atoms relaxed, in the same magnetic order, the pressure changes by +5.47 and −4.97 GPa, which is a bulk modulus of 261 GPa. Each 1% of volume changes a by 0.37%, b by 0.38% and c by 0.25%.", "The r²SCAN+U gap changes by +6 meV when squeezed and by −8 meV when stretched, so dE/d ln V is −0.36 eV and dE/dP is 1.4 meV per GPa.", "The least direct gap changes by +7 meV when squeezed and by −8 meV when stretched, so its dE/d ln V is −0.38 eV and its dE/dP is 1.5 meV per GPa.", "The integral of the spin density's size, which is 0.19 μB per atom, changes by −0.77% when squeezed and by +0.77% when stretched, so d ln m/d ln V is 0.38.", "A slope of under 1 eV in the volume is within the method's error, so even its sign is unsure."]}, "run_times": {"this_property": ["r²SCAN+U relaxation in a fixed cell, 6 runs (12 atoms, 7×7×7 k-mesh, spin-polarised): from 8 s (1 step) to 40 s (4 steps) on 16 vCPUs (AMD EPYC), summing to 2.2 min.", "r²SCAN+U single point with band energies, 3 runs (12 atoms, 7×7×7 k-mesh, bands at 54 k-points, spin-polarised): 11 to 15 s each on 16 vCPUs (AMD EPYC), summing to 40 s.", "Together these used 46 vCPU-minutes."]}}